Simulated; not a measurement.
{"formula": "Fr3CrF6", "space_group": "Fm-3m", "property": "band gap", "method": {"name": "HSE06, without phonons or spin–orbit coupling, but for the values that name the coupling", "program": "dft", "known_error": "In our tests on 44 magnetic insulators of 3d metals, HSE06 missed the measured gap, mostly an edge of absorption, by 0.7 eV on average, and was usually too wide."}, "notes": ["Excitations within a partly filled d shell can absorb light far below this gap.", "That is with the moments along c, and is only an estimate, since a magnet's band edges may be other states in the two methods.", "The remaining notes are on the crystal's structure and ground state.", "Nearly all the compounds of Fr from which the hull is built are copies of like elements' compounds, so a missing competing phase is likelier than usual.", "r²SCAN+U can choose the wrong magnetic order, or give one to a crystal that really has none."], "caution": "The crystal's structure or ground state is in some doubt; see the notes after the results.", "values": {"band_gap_eV": 5.6, "gap_type": "direct", "valence_top_at": "Γ", "conduction_bottom_at": "Γ", "least_direct_gap_eV": 5.6, "band_gap_with_spin_orbit_eV": 5.58, "sizes_of_the_largest_moments_within_atomic_spheres_μB": {"Cr": 2.44}}, "structure": {"cell": {"a": 9.582}, "sites": [["Fr", "4a", 0, 0, 0], ["Fr", "8c", 0.25, 0.25, 0.25], ["Cr", "4b", 0.5, 0.5, 0.5], ["F", "24e", 0.2996, 0, 0]], "relaxed_in": "r²SCAN+U (U = 1 eV on Cr)", "starting_structure": "a guess, made by putting other elements into another crystal's structure, with its cell estimated from like compounds, by learned potentials and a fit to DFT's volumes"}, "ground_state": {"method": "r²SCAN+U", "program": "dft", "energy_above_hull_meV_per_atom": 0, "band_gap_eV": 4.24, "band_gap_with_spin_orbit_eV": 4.22, "magnetic_order": "ferromagnetic", "kind_of_order_is_decided_in_this_method": false}, "notes_on_the_results": {"notes": ["Both edges belong to the majority spin.", "The gap with spin–orbit coupling is HSE06's, less the 0.02 eV that the coupling takes from the gap in r²SCAN+U on this structure.", "The remaining notes are on the crystal's structure and ground state.", "The magnetic order is undecided, since the lowest states are too close to rank with confidence.", "The gap depends on the order: in r²SCAN+U and on the same k-points, another state, with opposed spins and no net moment, has a gap that is 0.12 eV wider."]}, "run_times": {"this_property": ["HSE06 single point with band energies (10 atoms, 3×3×3 k-mesh, bands at 4 k-points, spin-polarised): 23 s on 16 vCPUs (Intel Xeon)."]}}